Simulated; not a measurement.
{"formula": "C15H17AgN2O2S", "space_group": "P-1", "property": "orbital make-up of the electronic states", "method": {"name": "r²SCAN+rVV10, with Löwdin's projections of the states", "program": "our DFT code", "known_error": "In our tests on 61 crystals, our DFT code and VASP agreed within 0.05 eV on a centre and 1 point on a share nine times in ten, but another choice of orbitals often changes a share by 10 to 60% of itself, and typically moves a centre by 0.1 eV, or by 0.3 for an early metal's d and 0.7 for a metal's p."}, "notes": ["Our DFT code projects the states on free atoms' orbitals, made orthogonal by Löwdin's method, and our own script averages over energy, so counts and shares are approximate.", "A shell's centre is the mean energy of the middle 80% of its filled states, over all its element's atoms, and its marks are the means around their 10% and 90% points. Its count includes its share of the bonds, so a formally empty shell has one too.", "Energies are from the valence-band top, and states are counted down to −12 eV. A shell may have gaps between its marks, so its centre is a mean and needn't be a level. Weight in a distant band can pull a mark far out, and the centre too.", "The shares of the highest filled and the lowest empty state are means over any states that are degenerate with them. Those within 0.3 eV can differ, since a flatter band nearby can outweigh that state.", "The rest of the states lies in shells that aren't named, such as most elements' outer s, or in no orbital, as between the atoms. Most metals' empty p shells aren't projected on, so their neighbours' counts and shares take in part of that weight.", "The remaining notes are on the crystal's structure and ground state.", "r²SCAN+rVV10 puts Cu's and Ag's filled d levels too high, so such a compound's gap is typically 0.6 to 1.1 eV too narrow, and can close."], "caution": "Some of these results are doubtful; see the notes after them.", "structure": {"cell": {"a": 7.856, "b": 8.093, "c": 12.259, "alpha": 96.24, "beta": 95.49, "gamma": 108.18}, "sites": [["Ag", "1a", 0, 0, 0], ["Ag", "1d", 0.5, 0, 0], ["C", "2i", 0.0127, 0.5767, 0.1649], ["C", "2i", 0.0387, 0.2002, 0.4218], ["C", "2i", 0.1272, 0.7358, 0.874], ["C", "2i", 0.135, 0.5709, 0.8299], ["C", "2i", 0.159, 0.3934, 0.0765], ["C", "2i", 0.1623, 0.5596, 0.1191], ["C", "2i", 0.1551, 0.809, 0.5775], ["C", "2i", 0.1921, 0.7107, 0.4872], ["C", "2i", 0.2965, 0.5512, 0.7814], ["C", "2i", 0.3001, 0.9067, 0.6601], ["C", "2i", 0.3586, -0.002, 0.2664], ["C", "2i", 0.3651, 0.7072, 0.4758], ["C", "2i", 0.4029, 0.5996, 0.3799], ["C", "2i", 0.4948, 0.1922, 0.4423], ["C", "2i", 0.4777, 0.9058, 0.6505], ["O", "2i", 0.0854, 0.0375, 0.7669], ["O", "2i", 0.4132, 0.1766, 0.8213], ["N", "2i", 0.0172, 0.25, 0.079], ["N", "2i", 0.2716, 0.8913, 0.8774], ["H", "2i", 0.0076, 0.7058, 0.1961], ["H", "2i", 0.0548, 0.0717, 0.4251], ["H", "2i", 0.0912, 0.2441, 0.347], ["H", "2i", 0.1216, 0.2916, 0.4934], ["H", "2i", 0.08, 0.6333, 0.4244], ["H", "2i", 0.2696, 0.3719, 0.0369], ["H", "2i", 0.2796, 0.6719, 0.1154], ["H", "2i", 0.2442, 0.0387, 0.2862], ["H", "2i", 0.2839, 0.5608, 0.6928], ["H", "2i", 0.3219, 0.8566, 0.2661], ["H", "2i", 0.2787, 0.5173, 0.328], ["H", "2i", 0.3101, 0.4234, 0.7912], ["H", "2i", 0.3585, 0.1915, 0.4502], ["H", "2i", 0.3806, 0.0214, 0.1817], ["H", "2i", 0.4202, 0.6552, 0.8199], ["H", "2i", 0.4869, 0.6833, 0.328], ["H", "2i", 0.5234, 0.4858, 0.5918], ["S", "2i", 0.2619, 0.0163, 0.7854]], "relaxed_in": "r²SCAN+rVV10", "starting_structure": "a measured one from the Crystallography Open Database"}, "values": {"filled_shells": {"Ag 4d": {"electrons_per_atom": 9.8, "centre_eV": -2.31, "lower_mark_eV": -3.8, "upper_mark_eV": -1.0}, "C 2p": {"electrons_per_atom": 2.9, "centre_eV": -4.84, "lower_mark_eV": -8.9, "upper_mark_eV": -1.4}, "O 2p": {"electrons_per_atom": 4.8, "centre_eV": -3.6, "lower_mark_eV": -7.1, "upper_mark_eV": -1.7}, "N 2p": {"electrons_per_atom": 3.8, "centre_eV": -4.38, "lower_mark_eV": -9.4, "upper_mark_eV": -0.6}, "H 1s": {"electrons_per_atom": 0.7, "centre_eV": -5.16, "lower_mark_eV": -9.0, "upper_mark_eV": -2.9}, "S 3p": {"electrons_per_atom": 1.5, "centre_eV": -7.29, "lower_mark_eV": -10.3, "upper_mark_eV": -4.1}}, "shares_within_0.3_eV_of_the_valence_band_top_percent": {"N 2p": 32, "Ag 4d": 30, "C 2p": 21, "O 2p": 3, "H 1s": 2, "the rest": 12}, "shares_within_0.3_eV_of_the_conduction_band_bottom_percent": {"C 2p": 62, "N 2p": 22, "H 1s": 1, "Ag 4d": 1, "O 2p": 1, "the rest": 13}, "shares_of_the_highest_filled_state_percent": {"N 2p": 34, "Ag 4d": 30, "C 2p": 21, "O 2p": 2, "H 1s": 1, "the rest": 12}, "shares_of_the_lowest_empty_state_percent": {"C 2p": 56, "N 2p": 22, "H 1s": 1, "O 2p": 1, "the rest": 19}}, "ground_state": {"method": "r²SCAN+rVV10", "program": "our DFT code", "energy_above_hull_meV_per_atom": 203, "magnetic_order": "none"}, "notes_on_the_results": {"notes": ["What a shell has below the lowest energy that is counted, as in the 2s bands of N, O and F, is left out, so its count can be short. That limit may run through a band here, so the marks and centres of S 3p may depend on it.", "The remaining notes are on the crystal's structure and ground state.", "Its volume ends 7% smaller than in the measured structure from which it began. The calculation leaves out thermal and zero-point expansion."]}, "run_times": {"this_property": ["Our DFT code, r²SCAN+rVV10 single point with density of states (76 atoms, 48 k-points, 320-point k-mesh for the density of states): 4.2 min on 16 vCPUs (AMD EPYC)."]}}